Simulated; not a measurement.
{"formula": "GaPO4", "space_group": "P2_1", "property": "relaxed structure and formation energy", "method": {"name": "r²SCAN", "program": "dft", "known_error": "On oxides and halides in our tests, it missed measured formation enthalpies by 0.07 eV per atom and volumes by 1% on average. Its competing phases and elements may have used any of our builds. Put on one zero, their energies agreed within 0.13 meV per atom in nine of ten, but about one magnetic run in fifty ended in another state."}, "notes": ["A learned potential took the relaxation's first steps, and DFT finished it. No distortion of lower symmetry was looked for, except any that an order of spins or orbitals brings, so the crystal may be unstable against one.", "The hull is built from a list of measured and predicted phases of these elements, in the same method. Most of those were relaxed by a learned potential and then loosely by DFT, which in a few left the potential's cell as it was.", "A label such as O1 counts that element's sites, in the structure's order.", "The formation energy is relative to α-Ga, black P (measured enthalpies usually start from red P or else from white P, which lies higher) and O₂ molecules.", "The gap in r²SCAN is typically 20 to 30% too narrow, by our tests."], "values": {"formation_energy_eV_per_atom": -2.291, "energy_above_hull_meV_per_atom": 22, "cohesive_energy_eV_per_atom": 5.22, "band_gap_eV": 5.4, "gap_is_direct": false, "least_direct_gap_eV": 5.43, "density_g_per_cm3": 3.04, "volume_Å3_per_atom": 15.01, "magnetic_order": "none", "dimensions_of_bonding": 3, "is_polar": true, "nearest_neighbours_Å": {"P–O": 1.52, "Ga–O": 1.8}, "neighbours": {"Ga": "4 O (1 at 1.80 and 3 at 1.82 Å) [GaO₄ tetrahedron, angles 106 to 114°]", "P": "4 O (1 at 1.52, 2 at 1.53 and 1 at 1.54 Å)", "O1": "1 P at 1.54 Å and 1 Ga at 1.82 Å (P–O–Ga 132°)", "O2": "1 P at 1.52 Å and 1 Ga at 1.80 Å (P–O–Ga 165°)", "O3": "1 P at 1.53 Å and 1 Ga at 1.82 Å (P–O–Ga 131°)", "O4": "1 P at 1.53 Å and 1 Ga at 1.82 Å (P–O–Ga 134°)"}, "lowest_mixture_of_other_formulas": [{"formula": "GaP3O9", "space_group": "Cc", "share_of_atoms": 0.542, "formation_energy_eV_per_atom": -2.287, "structure_is_from": "the Materials Project"}, {"formula": "Ga3O3(PO4)", "space_group": "R3m", "share_of_atoms": 0.458, "formation_energy_eV_per_atom": -2.212, "structure_is_from": "the Materials Project"}], "energy_above_that_mixture_meV_per_atom": -38}, "measured": ["Measured on GaPO4 (P3121): band gap 7.1 eV.", "Measured on GaPO4 (trigonal, P3121): density 3.567 g/cm³.", "Measured on GaPO4 (P3121): density 3570 kg/m³.", "Measured on GaPO4 (trigonal, P3121): formation enthalpy -1413 kJ/mol.", "Measured on GaPO4 (P3121): volume 12.74 Å³/atom (293 K, diffraction).", "Measured on GaPO4 (P3121): volume 12.60 Å³/atom (173 K, diffraction)."], "structure": {"cell": {"a": 4.901, "b": 8.32, "c": 5.043, "beta": 118.84}, "sites": [["Ga", "2a", 0.0583, 0, 0.3343], ["P", "2a", 0.2652, 0.6251, 0.316], ["O", "2a", 0.0722, 0.5022, 0.3836], ["O", "2a", 0.1271, 0.7916, 0.2869], ["O", "2a", 0.2591, 0.5747, 0.0204], ["O", "2a", 0.3951, 0.1273, 0.4309]], "relaxed_in": "r²SCAN", "before_relaxation": {"source": "a calculated one from the Alexandria database", "space_group": "P2_1", "cell": {"a": 4.989, "b": 8.433, "c": 5.12, "beta": 119.07}, "sites": [["Ga", "2a", 0.0651, 0, 0.3337], ["P", "2a", 0.2577, 0.6241, 0.317], ["O", "2a", 0.0639, 0.5042, 0.3854], ["O", "2a", 0.1275, 0.7908, 0.2911], ["O", "2a", 0.2483, 0.5726, 0.023], ["O", "2a", 0.404, 0.1239, 0.4312]]}}, "notes_on_the_results": {"notes": ["Through its 4 O, Ga shares corners with 4 P. Through its 4 O, P shares corners with 4 Ga.", "The crystal lies 22 meV per atom above another structure of this formula, a measured one (COD 1518035) in space group P3_121. That structure has a formation energy of −2.312 eV per atom and 12.8 Å³ per atom, and is listed with 18 atoms in its primitive cell. On its own mesh of k-points, that structure's gap is 5.4 eV in r²SCAN.", "No moments survive from a start with parallel spins.", "The band gap is indirect, from a point near k = (0.24, 0, −0.6) to Γ. The least direct gap lies at Γ. Here k is in the reciprocal axes of the conventional cell."]}, "run_times": {"relaxation_and_ground_state": ["The learned potential PET-MAD, first guess at the structure, which DFT may not use (12 atoms): 13 s on 4 vCPUs (AMD EPYC).", "r²SCAN single point, 2 runs (12 atoms): 23 s (48 k-points, spin-polarised) and 45 s (256 k-points) on 4 vCPUs (Intel Xeon).", "r²SCAN relaxation (12 atoms, 48 k-points, 5 steps): 24 s on 4 vCPUs (Intel Xeon).", "r²SCAN single point with band energies (12 atoms, 48 k-points, bands at 124 k-points): 10 s on 16 vCPUs (AMD EPYC).", "r²SCAN single point with band energies (12 atoms, 48 k-points, bands at 45 k-points): 19 s on 4 vCPUs (Intel Xeon).", "Together these used 11 vCPU-minutes."]}}